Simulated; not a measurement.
{"formula": "W2NiB2", "space_group": "Immm", "property": "relaxed structure and formation energy", "method": {"name": "r²SCAN", "program": "our DFT code", "known_error": "On alloys and other crystals with few anions or none in our tests, it missed measured formation enthalpies by 0.05 eV per atom and volumes by 1.5% on average."}, "notes": ["A learned potential took the relaxation's first steps, and DFT finished it. No distortion of lower symmetry was looked for, except any that an order of spins or orbitals brings, so the crystal may be unstable against one.", "The values with spin–orbit coupling rest on a further run, with no atom moved. All the others leave it out. In our tests on six compounds, our DFT code and VASP differed by 0.01 eV per atom on average in the coupling's effect on the formation energy.", "The hull is built from a list of measured and predicted phases of these elements, in the same method. Most of those were relaxed by a learned potential and then loosely by DFT, which in a few left the potential's cell as it was.", "In our tests the cohesive energies of 22 transition metals missed by 0.4 eV per atom on average, and a compound carries its elements' errors in proportion.", "The states at the Fermi level are averaged over about 0.1 eV.", "The formation energy is relative to bcc W, ferromagnetic fcc Ni and α-rhombohedral B."], "values": {"formation_energy_eV_per_atom": -0.455, "energy_above_hull_meV_per_atom": 0, "cohesive_energy_eV_per_atom": 7.05, "band_gap_eV": 0.0, "states_at_fermi_level_per_eV_per_atom": 0.29, "unenhanced_sommerfeld_coefficient_mJ_per_K2_per_mol_of_atoms": 0.7, "density_g_per_cm3": 14.54, "volume_Å3_per_atom": 10.23, "magnetic_order": "none", "formation_energy_with_spin_orbit_eV_per_atom": -0.444, "band_gap_with_spin_orbit_eV": 0.0, "states_at_fermi_level_with_spin_orbit_per_eV_per_atom": 0.21, "dimensions_of_bonding": 3, "is_polar": false, "nearest_neighbours_Å": {"B–B": 1.85, "Ni–B": 2.09, "W–B": 2.32}, "neighbours": {"W": "6 B (4 at 2.32 and 2 at 2.51 Å), 4 Ni (2 at 2.65 and 2 at 2.68 Å) and 7 W (1 at 2.83, 4 at 2.86 and 2 at 3.19 Å)", "Ni": "4 B at 2.09 Å and 8 W (4 at 2.65 and 4 at 2.68 Å)", "B": "1 B at 1.85 Å, 2 Ni at 2.09 Å and 6 W (4 at 2.32 and 2 at 2.51 Å)"}, "shortest_distances_of_other_pairs_Å": {"Ni–Ni": 3.19}, "lowest_mixture_of_other_formulas": [{"formula": "W3NiB3", "space_group": "Cmcm", "share_of_atoms": 0.7, "formation_energy_eV_per_atom": -0.441, "structure_is_from": "the Materials Project"}, {"formula": "WNiB", "space_group": "Pnma", "share_of_atoms": 0.3, "formation_energy_eV_per_atom": -0.368, "structure_is_by_analogy": true}], "energy_above_that_mixture_meV_per_atom": -36}, "structure": {"cell": {"a": 3.188, "b": 4.545, "c": 7.062}, "sites": [["W", "4i", 0, 0, 0.2995], ["Ni", "2b", 0, 0.5, 0.5], ["B", "4g", 0, 0.2962, 0]], "relaxed_in": "r²SCAN", "before_relaxation": {"source": "a calculated one from the Materials Project", "space_group": "Immm", "cell": {"a": 3.192, "b": 4.547, "c": 7.066}, "sites": [["W", "4i", 0, 0, 0.2994], ["Ni", "2b", 0, 0.5, 0.5], ["B", "4g", 0, 0.2962, 0]]}}, "notes_on_the_results": {"notes": ["Learned potentials relaxed some other structures of this formula and put them higher, and DFT didn't calculate them. The nearest is in space group P4/mbm, and is estimated to lie about 105 meV per atom higher.", "The relaxed crystal is itself among the listed phases, one from the Materials Project, and the Materials Project or the COD lists a sample in its space group.", "No lower state came from starting with parallel or opposed spins.", "It has no gap, as the valence and conduction bands overlap, by at least 0.59 eV.", "With spin–orbit coupling it has no gap, as the valence and conduction bands overlap by at least 0.39 eV. Without it there is none, as they overlap by at least 0.59 eV. The two overlaps come from different k-points, so a change in them needn't all be the coupling's."]}, "run_times": {"relaxation_and_ground_state": ["Our DFT code, r²SCAN single point, 10 runs: from 3 s (5 atoms, 768 k-points, light settings) to 30 s (5 atoms, 648 k-points, spin-polarised, light settings) on 4 vCPUs, summing to 2.3 min.", "Our DFT code, r²SCAN single point, 2 runs (10 atoms, spin-polarised, light settings): 8 s (360 k-points) and 12 s (384 k-points) on 16 vCPUs (AMD EPYC).", "Our DFT code, r²SCAN single point (10 atoms, 384 k-points, spin-polarised, light settings): 5 s on one H100 GPU.", "Our DFT code, r²SCAN relaxation (5 atoms, 768 k-points, 6 steps): 28 s on 4 vCPUs (Intel Xeon 6975P-C).", "Our DFT code, r²SCAN single point with band energies, 2 runs (5 atoms, 864 k-points): 4 s (bands at 677 k-points) and 16 s (bands at 2,326 k-points) on 16 vCPUs (Intel Xeon).", "Our DFT code, r²SCAN single point with band energies, 2 runs (5 atoms, 864 k-points): 5 s (bands at 26 k-points) and 11 s (bands at 58 k-points) on 4 vCPUs (Intel Xeon).", "Our DFT code, r²SCAN single point with density of states (5 atoms, 432 k-points, 3,456-point k-mesh for the density of states): 10 s on 4 vCPUs (Intel Xeon 6975P-C).", "Our DFT code, r²SCAN+SOC single point with density of states (5 atoms, 432 k-points, 3,456-point k-mesh for the density of states): 6 s on one H100 GPU.", "Our DFT code, r²SCAN+SOC single point with band energies (5 atoms, 432 k-points, bands at 13 k-points): 30 s on 4 vCPUs (Intel Xeon 6975P-C).", "Together these used 25 vCPU-minutes and 11 s of an H100."]}}